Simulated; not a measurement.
{"formula": "TiPdAuGa", "space_group": "F-43m", "property": "orbital make-up of the electronic states", "method": {"name": "r²SCAN, with Löwdin's projections of the states", "program": "our DFT code", "known_error": "In our tests on 61 crystals, our DFT code and VASP agreed within 0.05 eV on a centre and 1 point on a share nine times in ten, but another choice of orbitals often changes a share by 10 to 60% of itself, and typically moves a centre by 0.1 eV, or by 0.3 for an early metal's d and 0.7 for a metal's p."}, "notes": ["Our DFT code projects the states on free atoms' orbitals, made orthogonal by Löwdin's method, and our own script averages over energy, so counts and shares are approximate.", "A shell's centre is the mean energy of the middle 80% of its filled states, over all its element's atoms, and its marks are the means around their 10% and 90% points. Its count includes its share of the bonds, so a formally empty shell has one too.", "Energies are from the Fermi level, and states are counted down to −12 eV, or −17 for Ti 3d, Ga 4s and Ga 4p. A shell may have gaps between its marks, so its centre is a mean and needn't be a level. Weight in a distant band can pull a mark far out, and the centre too.", "Densities of states are of both spins, and are converged to about 5%, except beside narrow peaks and in dips. Those at the Fermi level are averaged over about 0.1 eV, so beside a steep edge they take in its tail.", "The rest of the states lies in shells that aren't named, such as most elements' outer s, or in no orbital, as between the atoms. Most metals' empty p shells aren't projected on, so their neighbours' counts and shares take in part of that weight.", "These states are calculated without spin–orbit coupling, which would split Au 5d."], "values": {"filled_shells": {"Ti 3d": {"electrons_per_atom": 2.8, "centre_eV": -2.23, "lower_mark_eV": -6.0, "upper_mark_eV": -0.2}, "Pd 4d": {"electrons_per_atom": 9.3, "centre_eV": -3.5, "lower_mark_eV": -5.3, "upper_mark_eV": -1.9}, "Au 5d": {"electrons_per_atom": 9.5, "centre_eV": -5.61, "lower_mark_eV": -6.5, "upper_mark_eV": -3.6}, "Ga 4s": {"electrons_per_atom": 1.2, "centre_eV": -7.32, "lower_mark_eV": -9.4, "upper_mark_eV": -2.1}, "Ga 4p": {"electrons_per_atom": 2.6, "centre_eV": -3.7, "lower_mark_eV": -6.8, "upper_mark_eV": -0.6}}, "states_at_the_fermi_level_per_eV_per_atom": 0.52, "mean_states_per_eV_per_atom_in_ranges_from_the_fermi_level": {"−1.5 to 0 eV": 0.59, "−0.3 to 0 eV": 0.68, "0 to 0.3 eV": 0.43, "0 to 1.5 eV": 0.96}, "shares_at_the_fermi_level_percent": {"Ti 3d": 60, "Ga 4p": 14, "Pd 4d": 11, "Au 5d": 7, "Ga 4s": 1, "the rest": 7}, "states_at_the_fermi_level_per_eV_per_atom_of_its_element": {"Ti 3d": 1.25, "Pd 4d": 0.24, "Au 5d": 0.14, "Ga 4s": 0.027, "Ga 4p": 0.29}}, "structure": {"cell": {"a": 6.313}, "sites": [["Ti", "4a", 0, 0, 0], ["Pd", "4c", 0.25, 0.25, 0.25], ["Au", "4d", 0.75, 0.75, 0.75], ["Ga", "4b", 0.5, 0.5, 0.5]], "relaxed_in": "r²SCAN", "starting_structure": "a calculated one from the Alexandria database"}, "ground_state": {"method": "r²SCAN", "program": "our DFT code", "energy_above_hull_meV_per_atom": 100, "magnetic_order": "none"}, "notes_on_the_results": {"notes": ["Within 1.5 eV of the Fermi level the density of states, per eV and atom and averaged over about 0.1 eV, is highest (1.87) at +1.00 eV. It stays above half of that from +0.73 to +1.33 eV. Within 1.5 eV of the Fermi level it is lowest (0.38) at +0.30 eV."]}, "run_times": {"this_property": ["Our DFT code, r²SCAN single point with density of states (4 atoms, 10×10×10 k-mesh, 18×18×18 k-mesh for the density of states): 23 s on 4 vCPUs (AMD EPYC)."]}}